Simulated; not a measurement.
{"series": "Ions by the loss of O from W(O)X4, in the gas", "what_changes": "the ligand X", "about": "These values are gathered from the members' own records, and the series may have further members that aren't given here. A pair of members is compared in the methods that have both. The methods disagree on it if two put it in opposite orders, each by more than any stated margin, and it's otherwise too close to tell if one is within that margin. Signs are counted likewise. A percentage is null where the mean size is within the margin. Agreement between methods doesn't show that they're right.", "quantities": [{"quantity": "the threshold at 0 K of dissociative attachment, with the electron on what is lost, in eV", "methods_and_checks": ["A threshold is the least energy that an electron has to bring for the parts at rest, with no barrier or resonance calculated, and a negative one means that the step gives out energy. Single points in PySCF, in a triple-zeta basis with diffuse functions (quadruple zeta for CCSD(T)), on ωB97X-D3(BJ) structures, with a shared spin–orbit shift and, unless the value is vertical, zero-point energy. A member may never have been made. Each ion has the lowest form that any start reached. Other isomers weren't searched for, and may lie lower. Thresholds of attachment aren't checked against measurements."], "members": [{"member": "e⁻ + W(O)Et4 → WEt4 + O⁻ (X = Et)", "ωB97M-V": 4.86, "PBE0-D3(BJ)": 4.88, "r²SCAN-D4": 5.09, "B2GP-PLYP-D3(BJ)": 5.35}, {"member": "e⁻ + WOF4 → WF4 + O⁻ (X = F)", "ωB97M-V": 5.4, "PBE0-D3(BJ)": 5.74, "r²SCAN-D4": 6.03, "B2GP-PLYP-D3(BJ)": 5.96, "CCSD(T)": 5.74}, {"member": "e⁻ + WOCl4 → WCl4 + O⁻ (X = Cl)", "note": "ωB97M-V is 0.45 eV from CCSD(T) for this value, so the main value is unsure. CCSD(T) is unsure, since its triples move it by 0.61 eV for this value.", "ωB97M-V": 4.35, "PBE0-D3(BJ)": 4.56, "r²SCAN-D4": 4.88, "B2GP-PLYP-D3(BJ)": 5.02, "CCSD(T)": 4.8}, {"member": "e⁻ + WOBr4 → WBr4 + O⁻ (X = Br)", "note": "ωB97M-V is 0.43 eV from CCSD(T) for this value, so the main value is unsure. CCSD(T) is unsure, since its triples move it by 0.61 eV for this value.", "ωB97M-V": 4.15, "PBE0-D3(BJ)": 4.38, "r²SCAN-D4": 4.67, "B2GP-PLYP-D3(BJ)": 4.84, "CCSD(T)": 4.58}], "agreement": {"margin": 0.05, "all methods": {"on_each_member's_sign": {"agree": 4, "disagree": 0}, "on_each_pair's_order": {"agree": 6, "disagree": 0}}, "PBE0-D3(BJ) against ωB97M-V": {"on_each_member's_sign": {"agree": 4, "disagree": 0}, "on_each_pair's_order": {"agree": 6, "disagree": 0}, "mean_difference": 0.2, "mean_absolute_difference_as_percent_of_the_mean_size": 4.3, "mean_absolute_difference_in_changes_between_members_as_percent_of_their_mean_size": 23.0}, "r²SCAN-D4 against ωB97M-V": {"on_each_member's_sign": {"agree": 4, "disagree": 0}, "on_each_pair's_order": {"agree": 6, "disagree": 0}, "mean_difference": 0.477, "mean_absolute_difference_as_percent_of_the_mean_size": 10.2, "mean_absolute_difference_in_changes_between_members_as_percent_of_their_mean_size": 28.4}, "B2GP-PLYP-D3(BJ) against ωB97M-V": {"on_each_member's_sign": {"agree": 4, "disagree": 0}, "on_each_pair's_order": {"agree": 6, "disagree": 0}, "mean_difference": 0.602, "mean_absolute_difference_as_percent_of_the_mean_size": 12.8, "mean_absolute_difference_in_changes_between_members_as_percent_of_their_mean_size": 16.7}, "CCSD(T) against ωB97M-V": {"on_each_member's_sign": {"agree": 3, "disagree": 0}, "on_each_pair's_order": {"agree": 3, "disagree": 0}, "mean_difference": 0.407, "mean_absolute_difference_as_percent_of_the_mean_size": 8.8, "mean_absolute_difference_in_changes_between_members_as_percent_of_their_mean_size": 8.8}}}, {"quantity": "the threshold at 0 K of dissociative ionisation, in eV", "methods_and_checks": ["A threshold is the least energy that an electron has to bring for the parts at rest, with no barrier or resonance calculated, and a negative one means that the step gives out energy. Single points in PySCF, in a triple-zeta basis with diffuse functions (quadruple zeta for CCSD(T)), on ωB97X-D3(BJ) structures, with a shared spin–orbit shift and, unless the value is vertical, zero-point energy. A member may never have been made. Each ion has the lowest form that any start reached. Other isomers weren't searched for, and may lie lower. The check that follows covers only the members that are marked as within it. On 16 measured thresholds of dissociative ionisation (of halomethanes, three hydrides and three carbonyls), ωB97M-V is off by a mean of 0.25 eV (2.1%), which passes the limit of 3% that was set beforehand, as do its trends."], "members": [{"member": "e⁻ + W(O)Et4 → WEt4⁺ (rearranged) + O + 2 e⁻ (X = Et)", "note": "WEt4⁺ has 1 new W–C contact at a bonding distance (2.49 Å) and 2 new W–H contacts at a bonding distance (2.16, 2.21 Å). So this value isn't comparable with an intact ion's.", "ωB97M-V": 12.45, "PBE0-D3(BJ)": 12.29, "r²SCAN-D4": 12.6, "B2GP-PLYP-D3(BJ)": 12.75}, {"member": "e⁻ + WOF4 → WF4⁺ + O + 2 e⁻ (X = F)", "ωB97M-V": 15.94, "PBE0-D3(BJ)": 15.92, "r²SCAN-D4": 16.22, "B2GP-PLYP-D3(BJ)": 16.29, "CCSD(T)": 16.23}, {"member": "e⁻ + WOCl4 → WCl4⁺ + O + 2 e⁻ (X = Cl)", "ωB97M-V": 14.07, "PBE0-D3(BJ)": 14.02, "r²SCAN-D4": 14.33, "B2GP-PLYP-D3(BJ)": 14.37, "CCSD(T)": 14.32}, {"member": "e⁻ + WOBr4 → WBr4⁺ + O + 2 e⁻ (X = Br)", "ωB97M-V": 13.62, "PBE0-D3(BJ)": 13.53, "r²SCAN-D4": 13.83, "B2GP-PLYP-D3(BJ)": 13.81, "CCSD(T)": 13.79}], "agreement": {"margin": 0.05, "all methods": {"on_each_member's_sign": {"agree": 4, "disagree": 0}, "on_each_pair's_order": {"agree": 6, "disagree": 0}}, "PBE0-D3(BJ) against ωB97M-V": {"on_each_member's_sign": {"agree": 4, "disagree": 0}, "on_each_pair's_order": {"agree": 6, "disagree": 0}, "mean_difference": -0.08, "mean_absolute_difference_as_percent_of_the_mean_size": 0.6, "mean_absolute_difference_in_changes_between_members_as_percent_of_their_mean_size": 4.2}, "r²SCAN-D4 against ωB97M-V": {"on_each_member's_sign": {"agree": 4, "disagree": 0}, "on_each_pair's_order": {"agree": 6, "disagree": 0}, "mean_difference": 0.225, "mean_absolute_difference_as_percent_of_the_mean_size": 1.6, "mean_absolute_difference_in_changes_between_members_as_percent_of_their_mean_size": 4.0}, "B2GP-PLYP-D3(BJ) against ωB97M-V": {"on_each_member's_sign": {"agree": 4, "disagree": 0}, "on_each_pair's_order": {"agree": 6, "disagree": 0}, "mean_difference": 0.285, "mean_absolute_difference_as_percent_of_the_mean_size": 2.0, "mean_absolute_difference_in_changes_between_members_as_percent_of_their_mean_size": 4.4}, "CCSD(T) against ωB97M-V": {"on_each_member's_sign": {"agree": 3, "disagree": 0}, "on_each_pair's_order": {"agree": 3, "disagree": 0}, "mean_difference": 0.237, "mean_absolute_difference_as_percent_of_the_mean_size": 1.6, "mean_absolute_difference_in_changes_between_members_as_percent_of_their_mean_size": 5.2}}}, {"quantity": "the threshold at 0 K of dissociative attachment, with the electron on what remains, in eV", "methods_and_checks": ["A threshold is the least energy that an electron has to bring for the parts at rest, with no barrier or resonance calculated, and a negative one means that the step gives out energy. Single points in PySCF, in a triple-zeta basis with diffuse functions (quadruple zeta for CCSD(T)), on ωB97X-D3(BJ) structures, with a shared spin–orbit shift and, unless the value is vertical, zero-point energy. A member may never have been made. Each ion has the lowest form that any start reached. Other isomers weren't searched for, and may lie lower. Thresholds of attachment aren't checked against measurements."], "members": [{"member": "e⁻ + W(O)Et4 → WEt4⁻ + O (X = Et)", "ωB97M-V": 6.08, "PBE0-D3(BJ)": 6.12, "r²SCAN-D4": 6.46, "B2GP-PLYP-D3(BJ)": 6.48}, {"member": "e⁻ + WOF4 → WF4⁻ + O (X = F)", "note": "CCSD(T) is unsure, since its triples move it by 0.65 eV for this value.", "ωB97M-V": 4.84, "PBE0-D3(BJ)": 5.12, "r²SCAN-D4": 5.6, "B2GP-PLYP-D3(BJ)": 5.34, "CCSD(T)": 5.08}, {"member": "e⁻ + WOCl4 → WCl4⁻ + O (X = Cl)", "note": "ωB97M-V is 0.42 eV from CCSD(T) for this value, so the main value is unsure. CCSD(T) is unsure, since its triples move it by 0.95 eV for this value.", "ωB97M-V": 3.52, "PBE0-D3(BJ)": 3.81, "r²SCAN-D4": 4.4, "B2GP-PLYP-D3(BJ)": 4.3, "CCSD(T)": 3.93}, {"member": "e⁻ + WOBr4 → WBr4⁻ + O (X = Br)", "note": "ωB97M-V is 0.44 eV from CCSD(T) for this value, so the main value is unsure. CCSD(T) is unsure, since its triples move it by 0.97 eV for this value.", "ωB97M-V": 3.14, "PBE0-D3(BJ)": 3.48, "r²SCAN-D4": 4.07, "B2GP-PLYP-D3(BJ)": 4.04, "CCSD(T)": 3.58}], "agreement": {"margin": 0.05, "all methods": {"on_each_member's_sign": {"agree": 4, "disagree": 0}, "on_each_pair's_order": {"agree": 6, "disagree": 0}}, "PBE0-D3(BJ) against ωB97M-V": {"on_each_member's_sign": {"agree": 4, "disagree": 0}, "on_each_pair's_order": {"agree": 6, "disagree": 0}, "mean_difference": 0.238, "mean_absolute_difference_as_percent_of_the_mean_size": 5.4, "mean_absolute_difference_in_changes_between_members_as_percent_of_their_mean_size": 9.0}, "r²SCAN-D4 against ωB97M-V": {"on_each_member's_sign": {"agree": 4, "disagree": 0}, "on_each_pair's_order": {"agree": 6, "disagree": 0}, "mean_difference": 0.738, "mean_absolute_difference_as_percent_of_the_mean_size": 16.8, "mean_absolute_difference_in_changes_between_members_as_percent_of_their_mean_size": 17.5}, "B2GP-PLYP-D3(BJ) against ωB97M-V": {"on_each_member's_sign": {"agree": 4, "disagree": 0}, "on_each_pair's_order": {"agree": 6, "disagree": 0}, "mean_difference": 0.645, "mean_absolute_difference_as_percent_of_the_mean_size": 14.7, "mean_absolute_difference_in_changes_between_members_as_percent_of_their_mean_size": 17.6}, "CCSD(T) against ωB97M-V": {"on_each_member's_sign": {"agree": 3, "disagree": 0}, "on_each_pair's_order": {"agree": 3, "disagree": 0}, "mean_difference": 0.363, "mean_absolute_difference_as_percent_of_the_mean_size": 9.5, "mean_absolute_difference_in_changes_between_members_as_percent_of_their_mean_size": 11.8}}}]}